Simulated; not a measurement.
{"formula": "TiWN2", "space_group": "P4/mmm", "property": "relaxed structure and formation energy", "method": {"name": "r²SCAN", "program": "our DFT code", "known_error": "On compounds other than oxides and halides in our tests, it missed measured formation enthalpies by 0.06 eV per atom and volumes by 1.6% on average. Its competing phases and elements may have used one too. Put on one zero, their energies agreed within 0.13 meV per atom in nine of ten, but about one magnetic run in fifty ended in another state."}, "notes": ["A learned potential took the relaxation's first steps, and DFT finished it. No distortion of lower symmetry was looked for, except any that an order of spins or orbitals brings, so the crystal may be unstable against one.", "The values with spin–orbit coupling rest on a further run, with no atom moved. All the others leave it out. In our tests on six compounds, our DFT code and VASP differed by 0.01 eV per atom on average in the coupling's effect on the formation energy.", "The hull is built from a list of measured and predicted phases of these elements, in the same method. Most of those were relaxed by a learned potential and then loosely by DFT, which in a few left the potential's cell as it was.", "In our tests the cohesive energies of 22 transition metals missed by 0.4 eV per atom on average, and a compound carries its elements' errors in proportion.", "The states at the Fermi level are averaged over about 0.1 eV.", "A label such as N1 counts that element's sites, in the structure's order.", "The formation energy is relative to ω-Ti (lower in r²SCAN than its usual form), bcc W and N₂ molecules.", "Our list of phases has no other structure of this formula, so none was compared."], "values": {"formation_energy_eV_per_atom": -0.895, "energy_above_hull_meV_per_atom": 317, "cohesive_energy_eV_per_atom": 6.45, "band_gap_eV": 0.0, "states_at_fermi_level_per_eV_per_atom": 0.5, "unenhanced_sommerfeld_coefficient_mJ_per_K2_per_mol_of_atoms": 1.18, "density_g_per_cm3": 11.01, "volume_Å3_per_atom": 9.79, "magnetic_order": "none", "formation_energy_with_spin_orbit_eV_per_atom": -0.881, "band_gap_with_spin_orbit_eV": 0.0, "states_at_fermi_level_with_spin_orbit_per_eV_per_atom": 0.49, "dimensions_of_bonding": 3, "is_polar": false, "nearest_neighbours_Å": {"Ti–N": 2.14, "W–N": 2.14}, "neighbours": {"Ti": "6 N at 2.14 Å, 8 W at 3.02 Å and 4 Ti at 3.03 Å [TiN₆ octahedron]", "W": "6 N at 2.14 Å, 8 Ti at 3.02 Å and 4 W at 3.03 Å [WN₆ octahedron]", "N1": "2 Ti at 2.14 Å and 4 W at 2.14 Å", "N2": "2 W at 2.14 Å and 4 Ti at 2.14 Å"}, "lowest_mixture_of_other_formulas": [{"formula": "TiN", "space_group": "Fm-3m", "share_of_atoms": 0.5, "formation_energy_eV_per_atom": -1.943, "structure_is_from": "the Materials Project"}, {"formula": "WN", "space_group": "Pm-3m", "share_of_atoms": 0.5, "formation_energy_eV_per_atom": -0.481, "structure_is_from": "OQMD"}], "energy_above_that_mixture_meV_per_atom": 317}, "structure": {"cell": {"a": 3.027, "c": 4.275}, "sites": [["Ti", "1a", 0, 0, 0], ["W", "1d", 0.5, 0.5, 0.5], ["N", "1b", 0, 0, 0.5], ["N", "1c", 0.5, 0.5, 0]], "relaxed_in": "r²SCAN", "before_relaxation": {"source": "an ordered model of a disordered alloy, made by putting other elements into a structure from the Materials Project or the Crystallography Open Database and relaxing it with the learned potential PET-OMat", "space_group": "P4/mmm", "cell": {"a": 3.04, "c": 4.314}, "sites": [["Ti", "1a", 0, 0, 0], ["W", "1d", 0.5, 0.5, 0.5], ["N", "1b", 0, 0, 0.5], ["N", "1c", 0.5, 0.5, 0]]}}, "notes_on_the_results": {"notes": ["No lower state came from starting with parallel or opposed spins."]}, "run_times": {"relaxation_and_ground_state": ["The learned potential PET-MAD, first guess at the structure, which DFT may not use (4 atoms): 11 s on 4 vCPUs (AMD EPYC).", "Our DFT code, r²SCAN single point, 10 runs: from 3 s (4 atoms, 768 k-points, light settings) to 9 s (8 atoms, 384 k-points, spin-polarised, light settings) on 4 vCPUs (AMD EPYC), summing to 47 s.", "Our DFT code, r²SCAN relaxation (4 atoms, 864 k-points, 6 steps): 5 s on 4 vCPUs (AMD EPYC).", "Our DFT code, r²SCAN relaxation (4 atoms, 5,324 k-points, 5 steps): 6 s on 16 vCPUs (Intel Xeon).", "Our DFT code, r²SCAN single point with band energies (4 atoms, 1,134 k-points, bands at 450 k-points): 7 s on 4 vCPUs (AMD EPYC).", "Our DFT code, r²SCAN single point with density of states (4 atoms, 4,000 k-points): 8 s on 4 vCPUs (AMD EPYC).", "Our DFT code, r²SCAN+SOC single point with density of states (4 atoms, 4,000 k-points): 8 s on 16 vCPUs (AMD EPYC).", "Together these used 8.9 vCPU-minutes."]}}